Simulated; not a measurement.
{"formula": "WNi2Rh", "space_group": "Pmmn", "property": "optical response and colour of a metal", "method": {"name": "r²SCAN", "program": "dft", "known_error": "In our tests on 21 metals, its reflectance near 633 nm missed the measured one by 4 percentage points in the median, but by 19 to 28 in copper, TiN and AuAl₂, and in an earlier test by 38 in VN."}, "notes": ["The spectrum is that of independent particles, without local fields or spin–orbit coupling. The free electrons' damping isn't calculated, but taken as 0.1 eV. The transitions between bands are smeared by 0.1 eV, and their lifetimes, which would smooth peaks and dips, are left out.", "A reflectance is a flat surface's at normal incidence, and the colour is that of its mirror reflection in daylight. They and ε are means over polarisations. The film is free-standing and has that mean ε, and the sunlight is AM1.5G. The sphere is far smaller than the wavelength, and a value for a range is a mean over photon energy.", "The lowest plasmon is taken as the first energy at which ε₁ rises through zero with an ε₂ under 2, or under 5 if that zero is sharp. The strongest peak of energy loss can lie far higher. Over 8 eV ε₁ often grazes zero, so the plasmon can be many eV wide, and another zero could have counted. Its energy hasn't been tested against measurement."], "caution": "The crystal's structure or ground state is in some doubt; see the notes after the results.", "values": {"unscreened_plasma_energy_of_free_electrons_eV": 3.54, "least_unscreened_plasma_energy_over_polarisations_eV": 2.75, "polarisation_of_plasmon_and_onset": "along b", "lowest_plasmon_eV": 15.06, "interband_onset_eV": null, "reflectance_percent": {"450 nm": 64, "550 nm": 63, "633 nm": 64, "650 nm": 63}, "permittivity_at_633_nm": {"ε1": 9.0, "ε2": 46}, "interband_ε2": {"0.5 eV": 50, "0.75 eV": 46, "1 eV": 39, "1.25 eV": 42, "1.5 eV": 42, "2 eV": 44, "3 eV": 31, "5 eV": 9.0}, "colour_CIELAB": {"L*": 84, "a*": 0, "b*": 0, "C*": 0}, "sunlight_absorbed_by_an_opaque_piece_percent": 37, "daylight_through_a_10_nm_film_percent": 9, "width_of_hyperbolic_range_eV": 0.0, "absorption_of_a_small_sphere_in_water_um2_per_um3": {"400 to 700 nm": 7.0, "700 to 1350 nm": 2.7}, "mean_interband_ε2_from_800_to_2500_nm": 43}, "structure": {"origin_choice": 2, "cell": {"a": 4.258, "b": 5.172, "c": 4.531}, "sites": [["W", "2a", 0.25, 0.25, 0.1651], ["Ni", "4e", 0.25, 0.5004, 0.6543], ["Rh", "2b", 0.25, 0.75, 0.1637]], "relaxed_in": "r²SCAN", "starting_structure": "a calculated one from the Alexandria database"}, "ground_state": {"method": "r²SCAN", "program": "dft", "energy_above_hull_meV_per_atom": 41, "magnetic_order": "none"}, "notes_on_the_results": {"notes": ["The free electrons' plasma energy is 3.54 eV (3.3 along a, 4.3 along b and 2.8 along c). The plasmon is given for light polarised along b, where the crystal conducts best. That polarisation's ε₁ first rises through zero at 0.82 eV, but with an ε₂ of 45 that is too damped to count as a plasmon. The lowest zero that is sharp, or has little loss, is the plasmon at 15.06 eV.", "For light polarised along b, the ε₂ of the transitions between bands is already over 1 at 0.3 eV, the lowest energy that is looked at, so no onset is given. A clear window, in which it stays under 1 just above the plasmon, is looked for only where the plasmon lies under 5 eV.", "The absorption of a small sphere of it in water has no strong, clear peak between 0.5 and 5 eV, but rises to 53 μm² per μm³ by 5 eV. The sphere's plasmon needs ε₁ near −3.5 and a small ε₂.", "From 2.25 eV to 2.73 eV, ε₁ is negative for one polarisation and positive for another, and that is the widest of several such stretches. But to count as hyperbolic it has to be larger in size than ε₂ in both, and no such range is 0.05 eV wide. Within that stretch it comes nearest at 2.48 eV, where ε is 8.3 + 37i along a, −2.7 + 35i along b and −8.7 + 38i along c.", "The remaining notes are on the crystal's structure and ground state.", "The crystal lies 41 meV per atom above another structure of this formula, one built by analogy with a form of WNi₂Ir, in space group Pnma."]}, "run_times": {"this_property": ["r²SCAN single point with independent-particle optics (8 atoms, 560 k-points, 280-point k-mesh for the optics, 141 bands, k·p interpolation between the k-points): 2.4 min on 4 vCPUs (Intel Xeon)."]}}